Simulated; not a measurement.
{"formula": "AgSn2(PO4)3", "space_group": "R-3c", "property": "surface energy and band edges", "of": {"face": "(0 1 -1 2)", "termination": "half a plane of AgO2, with PO2 at 1.23 Å beneath it as cut"}, "method": {"name": "r²SCAN on a slab, with HSE06 for the band edges that are marked so", "program": "dft", "known_error": "In our tests on ten faces, ionisation energies were on average 0.4 eV off in HSE06 and 0.8 in r²SCAN, and up to 1.1 and 1.7 too low (MgO), and seven faces' affinities 0.3 and 0.4 eV off on average, and up to 0.9 and 1.2; the surface energy is untested."}, "notes": ["The band edges are the crystal's own, and leave out the face's states in the gap.", "The cut leaves half of one plane on each side, and a face that ends in a whole plane can have very different values.", "The cut breaks 7.7 Ag–O (2.54 Å) and 5.1 Sn–O (2.04 Å) bonds per nm², for the two new faces together.", "The slab is bare and stoichiometric. A learned potential (PET-OMat) chose its cut and starting positions, from which r²SCAN relaxed it, with its middle held. A reconstruction may have been missed.", "The values leave out spin–orbit coupling.", "The remaining notes are on the crystal's structure and ground state.", "r²SCAN puts Cu's and Ag's filled d levels too high, so such a compound's gap is typically 0.8 to 1.5 eV too narrow, and can close."], "structure": {"cell": {"a": 8.658, "c": 22.618}, "sites": [["Ag", "6b", 0, 0, 0], ["Sn", "12c", 0, 0, 0.147], ["P", "18e", 0.2915, 0, 0.25], ["O", "36f", 0.0232, 0.1899, 0.9114], ["O", "36f", 0.0275, 0.2089, 0.1942]], "relaxed_in": "r²SCAN", "starting_structure": "a calculated one from the Materials Cloud three-dimensional crystals database, as copied in the data set Massive Atomic Diversity", "slab": {"atoms": 108, "thickness_A": 18.7, "surface_cell": {"a": 8.66, "b": 9.05, "gamma": 90.0}}}, "values": {"surface_energy_J_per_m2": 0.84, "ionisation_energy_eV": 7.86, "electron_affinity_eV": 4.8, "ionisation_energy_hse06_eV": 8.87, "electron_affinity_hse06_eV": 4.46, "gap_at_face_eV": 2.0, "filled_surface_states_above_valence_top_eV": 0.59, "empty_surface_states_below_conduction_bottom_eV": 0.47, "tensile_surface_stress_averaged_over_directions_N_per_m": 1.9, "outer_atoms_move_out_from_slab_middle_A": {"O": 0.0, "Ag": -0.4}}, "ground_state": {"method": "r²SCAN", "program": "dft", "energy_above_hull_meV_per_atom": 0, "magnetic_order": "none"}, "run_times": {"this_property": ["The learned potential PET-OMat, first guess at the structure, which DFT may not use (36 atoms): 7 s on 4 vCPUs (AMD EPYC).", "The learned potential PET-OMat, screening and relaxations of candidate slabs, 6 runs: from 13 s (at most 128 atoms) to 15 min (at most 200 atoms, 5 faces) on 16 vCPUs (Intel Xeon), summing to 44 min.", "r²SCAN relaxation in a fixed cell, 5 runs (4 k-points, cell with vacuum): from 48 s (72 atoms, 6 steps) to 10 min (144 atoms, 13 steps) on 16 vCPUs, summing to 15 min.", "r²SCAN single point, 14 runs: from 9 s (36 atoms, 72 k-points) to 15 min (216 atoms, 20 k-points, cell with vacuum) on 16 vCPUs, summing to 39 min.", "r²SCAN single point, 4 runs (36 atoms, 36 k-points): 17 to 29 s each on 4 vCPUs (AMD EPYC), summing to 83 s.", "r²SCAN single point with band energies, 2 runs (bands at 14 k-points, cell with vacuum): 2.4 min (108 atoms, 9 k-points) and 3.0 min (180 atoms, 6 k-points) on 16 vCPUs (Intel Xeon).", "r²SCAN single point with band energies (36 atoms, 16 k-points, bands at 1 k-point): 6 s on 4 vCPUs (AMD EPYC).", "HSE06 single point (36 atoms, 16 k-points): 23 s on 16 vCPUs (AMD EPYC).", "HSE06 single point, 2 runs (cell with vacuum): 1.9 min (72 atoms, 4 k-points) and 2.1 min (108 atoms, 2 k-points) on 16 vCPUs.", "Together these used 29 vCPU-hours.", "These runs were for 4 cuts of its faces together."]}}